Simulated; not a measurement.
{"formula": "NiV2Se5", "space_group": "Cmcm", "property": "band gap", "method": {"name": "HSE06, without phonons or spin–orbit coupling", "program": "dft", "known_error": "In our tests HSE06 left no gap in two magnets that are measured to have one of about 1 eV or more."}, "notes": ["The calculation keeps the crystal's symmetry, so it could miss a gap that needs orbitals or charges to order, or atoms to pair.", "The remaining notes are on the crystal's structure and ground state.", "Without a U, r²SCAN+rVV10 can turn an insulating sulfide or selenide with moments into a metal, as r²SCAN did GaV₄S₈ in our tests, though most such metals had no gap in HSE06 either.", "r²SCAN+rVV10 can give a metal moments that are too large, or that the real one lacks, and can choose the wrong order."], "caution": "Some of these results are doubtful; see the notes after them.", "values": {"band_gap_eV": 0.0, "sizes_of_the_largest_moments_within_atomic_spheres_μB": {"V": 1.4, "Ni": 0.74, "Se": 0.16}}, "structure": {"cell": {"a": 3.337, "b": 12.691, "c": 15.289}, "sites": [["Ni", "4c", 0, 0.199, 0.25], ["V", "8f", 0, 0.2792, 0.6101], ["Se", "4c", 0, 0.8239, 0.25], ["Se", "8f", 0, 0.083, 0.1362], ["Se", "8f", 0, 0.349, 0.0468]], "relaxed_in": "r²SCAN+rVV10", "starting_structure": "a guess, made by putting other elements into another crystal's structure, and relaxing or resizing it with learned potentials"}, "ground_state": {"method": "r²SCAN+rVV10", "program": "dft", "energy_above_hull_meV_per_atom": 72, "band_gap_eV": 0.0, "magnetic_order": "antiferromagnetic"}, "notes_on_the_results": {"notes": ["HSE06's state is the lower of two that were found with the d or f orbitals filled differently, by 3 meV per atom.", "HSE06's run for the gap ends with other moments than the ground state's: the net moment per formula unit goes from 0.00 to 0.64 μB and the moment on one Ni goes from 0.00 to 0.74 μB."]}, "run_times": {"this_property": ["HSE06 single point with band energies (16 atoms, 54 k-points, bands at 10 k-points, spin-polarised): 2.4 min on 16 vCPUs (AMD EPYC).", "HSE06 single point with band energies (16 atoms, 54 k-points, bands at 10 k-points, spin-polarised): 1.9 min on 32 vCPUs (AMD EPYC).", "PBEsol+U single point, 6 runs (16 atoms, 12 k-points, spin-polarised): 11 to 51 s each on 4 vCPUs (AMD EPYC), summing to 2.3 min.", "PBEsol+U search for the lowest filling of the orbitals (16 atoms, 12 k-points, spin-polarised, light settings): 4.2 min on 4 vCPUs (AMD EPYC).", "Together these used 2.1 vCPU-hours."]}}